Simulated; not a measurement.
{"formula": "Fe15Pd", "space_group": "Pm-3m", "property": "relaxed structure and formation energy", "method": {"name": "r²SCAN", "program": "dft", "known_error": "On magnetic metals in our tests, it missed measured formation enthalpies by 0.08 eV per atom and volumes by 2% on average. Its competing phases and elements may have used one too. Put on one zero, their energies agreed within 0.13 meV per atom in nine of ten, but about one magnetic run in fifty ended in another state."}, "notes": ["A learned potential took the relaxation's first steps, and DFT finished it. No distortion of lower symmetry was looked for, except any that an order of spins or orbitals brings, so the crystal may be unstable against one.", "The hull is built from a list of measured and predicted phases of these elements, in the same method. Most of those were relaxed by a learned potential and then loosely by DFT, which in a few left the potential's cell as it was.", "In our tests the cohesive energies of 22 transition metals missed by 0.4 eV per atom on average, and a compound carries its elements' errors in proportion.", "The states at the Fermi level are averaged over about 0.1 eV.", "A label such as Fe1 counts that element's sites, in the structure's order.", "The formation energy is relative to ferromagnetic bcc Fe and fcc Pd (ferromagnetic in r²SCAN, unlike the real metal; the moments lower it by about 10 meV per atom).", "Our list of phases has no other structure of this formula, so none was compared.", "r²SCAN puts the magnetic metals Cr, Fe and Co too low in energy beside many of their compounds, so one that has been made can seem unstable, most of all where that element is among its competing phases. In our tests, the formation energies of CoSb, Co₂P, Zr₂Co, HfCo₂, FeGe, FeSi and Cr₃Si lay about 0.1 to 0.2 eV per atom above measured ones, but those of Pt's alloys with Cr or Fe (CrPt₃, FePt, FePt₃ and Fe₃Pt) lay about as far below.", "r²SCAN can give a metal moments that are too large, or that the real one lacks, and can choose the wrong order."], "structure": {"cell": {"a": 5.763}, "sites": [["Fe", "1a", 0, 0, 0], ["Fe", "3c", 0, 0.5, 0.5], ["Fe", "3d", 0.5, 0, 0], ["Fe", "8g", 0.2455, 0.2455, 0.2455], ["Pd", "1b", 0.5, 0.5, 0.5]], "relaxed_in": "r²SCAN", "before_relaxation": {"source": "a calculated one, made by putting other elements into a structure from the Materials Project or the Crystallography Open Database and relaxing it with the learned potential PET-OMat", "space_group": "Pm-3m", "cell": {"a": 5.745}, "sites": [["Fe", "1a", 0, 0, 0], ["Fe", "3c", 0, 0.5, 0.5], ["Fe", "3d", 0.5, 0, 0], ["Fe", "8g", 0.2446, 0.2446, 0.2446], ["Pd", "1b", 0.5, 0.5, 0.5]]}}, "values": {"formation_energy_eV_per_atom": -0.017, "energy_above_hull_meV_per_atom": 1, "cohesive_energy_eV_per_atom": 4.65, "band_gap_eV": 0.0, "states_at_fermi_level_per_eV_per_atom": 0.66, "unenhanced_sommerfeld_coefficient_mJ_per_K2_per_mol_of_atoms": 1.55, "density_g_per_cm3": 8.19, "volume_Å3_per_atom": 11.96, "magnetic_order": "ferromagnetic", "kind_of_order_is_decided_in_this_method": true, "net_moment_μB_per_formula_unit": 40.68, "dimensions_of_bonding": 3, "is_polar": false, "nearest_neighbours_Å": {"Fe–Fe": 2.45, "Fe–Pd": 2.54}, "neighbours": {"Fe1": "14 Fe (8 at 2.45 and 6 at 2.88 Å)", "Fe2": "12 Fe (8 at 2.51 and 4 at 2.88 Å) and 2 Pd at 2.88 Å", "Fe3": "14 Fe (8 at 2.48 and 6 at 2.88 Å)", "Fe4": "13 Fe (7 at 2.45 to 2.51 and 6 at 2.83 to 2.93 Å) and 1 Pd at 2.54 Å", "Pd": "14 Fe (8 at 2.54 and 6 at 2.88 Å)"}, "lowest_mixture_of_other_formulas": [{"formula": "Fe", "share_of_atoms": 0.75}, {"formula": "Fe3Pd", "space_group": "P4/nmm", "share_of_atoms": 0.25, "formation_energy_eV_per_atom": -0.07, "structure_is_from": "our own calculations"}], "energy_above_that_mixture_meV_per_atom": 1}, "run_times": {"relaxation_and_ground_state": ["The learned potential PET-OMat, first guess at the structure, which DFT may not use (16 atoms): 6 s on 4 vCPUs (Intel Xeon).", "r²SCAN single point, 11 runs: from 8 s (16 atoms, 54 k-points, spin-polarised) to 3.6 min (32 atoms, 128 k-points, spin-polarised, light settings) on 4 vCPUs, summing to 7.1 min.", "r²SCAN single point (32 atoms, 480 k-points, spin-polarised): 1.7 min on 16 vCPUs (AMD EPYC).", "r²SCAN relaxation (16 atoms, 256 k-points, spin-polarised, 6 steps): 80 s on 4 vCPUs (Intel Xeon Platinum 8259CL).", "r²SCAN relaxation (32 atoms, 175 k-points, spin-polarised, 7 steps): 6.6 min on 16 vCPUs (Intel Xeon).", "r²SCAN single point (16 atoms, 256 k-points, spin-polarised, light settings): 26 s on 4 vCPUs (AMD EPYC 9R45).", "r²SCAN single point, 2 runs (16 atoms, 256 k-points, spin-polarised, light settings): 21 to 48 s each on one H100 GPU.", "r²SCAN single point (16 atoms, 256 k-points, spin-polarised, light settings): 56 s on 16 vCPUs (AMD EPYC).", "r²SCAN single point, with its SCF unconverged, 3 runs (16 atoms, 256 k-points, spin-polarised, light settings): 1.7 to 4.9 min each on 4 vCPUs, summing to 9.0 min.", "r²SCAN single point with band energies (16 atoms, 1,024 k-points, bands at 55 k-points, spin-polarised): 57 s on 4 vCPUs (AMD EPYC 9R45).", "Together these used 3.7 vCPU-hours and 69 s of an H100."]}}